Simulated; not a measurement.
{"formula": "Lu4(Te4O10)(SO4)4", "space_group": "P-1", "property": "elastic stiffness", "method": {"name": "r²SCAN, from the stresses under strains of about 1% with the atoms relaxed, at 0 K", "program": "dft", "known_error": "In our tests of r²SCAN on semiconductors and insulators without moments, the bulk modulus was typically 6% from the measured one (167 crystals), and the shear modulus 4%, mostly too high (57)."}, "notes": ["The constants are the independent ones, in Voigt's notation, with x along a and y in the plane of a and b.", "The first three moduli are a polycrystal's, as Hill's means of Reuss's and Voigt's bounds, and they give the sound speeds and the Debye temperature. The hydrostatic bulk modulus is a single crystal's, in the limit of zero pressure. The minimum conductivity is Cahill's estimate of what vibrations alone would carry in the same solid fully disordered, at high temperature, and isn't the crystal's.", "An elastically stable crystal can still have unstable vibrations.", "The values leave out spin–orbit coupling.", "The remaining notes are on the crystal's structure and ground state.", "The gap in r²SCAN is typically 20 to 30% too narrow, by our tests."], "structure": {"cell": {"a": 5.336, "b": 8.216, "c": 13.218, "alpha": 88.82, "beta": 87.53, "gamma": 72.7}, "sites": [["Lu", "2i", 0.0946, 0.2312, 0.3798], ["Lu", "2i", 0.2349, 0.2247, 0.8739], ["Te", "2i", 0.4473, 0.5739, 0.365], ["Te", "2i", 0.458, 0.4451, 0.1169], ["S", "2i", 0.1126, 0.0845, 0.1265], ["S", "2i", 0.2693, 0.0764, 0.6211], ["O", "2i", 0.0479, 0.1901, 0.2191], ["O", "2i", 0.1078, 0.9813, 0.8938], ["O", "2i", 0.1278, 0.5889, 0.133], ["O", "2i", 0.1479, 0.1633, 0.7151], ["O", "2i", 0.1543, 0.1973, 0.0433], ["O", "2i", 0.1545, 0.9414, 0.596], ["O", "2i", 0.2165, 0.207, 0.5389], ["O", "2i", 0.254, 0.5647, 0.5754], ["O", "2i", 0.3091, 0.4013, 0.332], ["O", "2i", 0.3547, 0.9434, 0.1401], ["O", "2i", 0.3904, 0.4055, 0.9617], ["O", "2i", 0.409, 0.4182, 0.7718], ["O", "2i", 0.4451, 0.994, 0.3682]], "relaxed_in": "r²SCAN", "starting_structure": "a measured one from the Crystallography Open Database"}, "values": {"bulk_modulus_GPa": 30.6, "shear_modulus_GPa": 27.2, "young_modulus_GPa": 63.0, "poisson_ratio": 0.16, "elastically_stable": true, "elastic_constants_GPa": {"C11": 71.3, "C12": 37.3, "C13": -8.2, "C22": 76.6, "C23": 2.6, "C33": 94.1, "C44": 17.8, "C55": 24.7, "C66": 39.1, "C14": -4.2, "C15": -1.5, "C16": 14.1, "C24": -1.6, "C25": -4.1, "C26": 14.4, "C34": -8.3, "C35": -5.4, "C36": 9.2, "C45": -0.8, "C46": -0.8, "C56": -0.1}, "density_g_per_cm3": 5.27, "hydrostatic_bulk_modulus_GPa": 27.3, "bulk_modulus_bounds_GPa": [27.3, 33.9], "shear_modulus_bounds_GPa": [24.1, 30.3], "universal_anisotropy_index": 1.5, "bulk_over_shear_modulus": 1.13, "young_moduli_along_x_y_z_GPa": [49.3, 55.0, 83.7], "linear_compressibilities_along_x_y_z_per_TPa": [14.3, 8.27, 14.0], "longitudinal_sound_speed_km_per_s": 3.56, "transverse_sound_speed_km_per_s": 2.27, "mean_sound_speed_km_per_s": 2.5, "debye_temperature_K": 305, "minimum_lattice_thermal_conductivity_W_per_m_K": 0.76}, "ground_state": {"method": "r²SCAN", "program": "dft", "energy_above_hull_meV_per_atom": 0, "magnetic_order": "none"}, "run_times": {"this_property": ["r²SCAN relaxation in a fixed cell for the elastic constants, 11 runs (38 atoms, 40 k-points): from 31 s (4 steps) to 1.9 min (8 steps) on 16 vCPUs, summing to 13 min.", "r²SCAN relaxation in a fixed cell for the elastic constants, 2 runs (38 atoms, 40 k-points, 8 steps): 5 s each on one H100 GPU.", "Together these used 3.4 vCPU-hours and 11 s of an H100."]}}